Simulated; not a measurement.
{"title": "CH₃* + H* → CH₄(g), at two bonded surface atoms (Sc–CH₃ and N–H) on GaN(10-10)", "sort": "recombinative desorption", "process": "epitaxy on GaN from the vapour, or its doping, pretreatment or contamination", "equation": "CH₃* + H* → CH₄(g)", "surface": "GaN(10-10): the unreconstructed m-plane. It is clean but for the reacting site. The site is two bonded surface atoms (Sc and N), of which the first bears CH₃ and the second H. In the equation, * marks a group on the surface.", "series": [{"series": "recombinative desorption, as the site's atoms change (reaction: CH₃* + H* → CH₄(g); crystal: GaN; face: (10-10); cover of the other sites: none; site: two bonded surface atoms)", "what_changes": "the site's atoms", "here": "at two bonded surface atoms (Sc–CH₃ and N–H)"}, {"series": "recombinative desorption, as the reaction changes (crystal: GaN; face: (10-10); cover of the other sites: none; site: two bonded surface atoms; site's atoms: Sc and N)", "what_changes": "the reaction", "here": "CH₃* + H* → CH₄(g), at two bonded surface atoms (Sc–CH₃ and N–H)"}], "method": {"slab": "The slab has 6 atomic layers, and was built at the bulk's r²SCAN+rVV10 lattice constants. Its lowest two layers are held, as is the underside's ending of H. The top's reconstruction and cover were chosen, and weren't tested against others. For this record DFT relaxed all but the 48 held atoms of the slab's 117 (Ga₄₇ScCH₂₀N₄₈), in a periodic cell of 12.71 by 10.35 Å at 90° (1.32 nm²) that is 25 Å high.", "dft": "Plane-wave PAW DFT in our DFT code, with a cutoff of 510 eV (around which the plane waves fade out), a 2×2 mesh of k-points shifted from Γ by 0.5 and 0.5 of a step, Gaussian smearing of 0.02 eV and a dipole correction. Each gas is one molecule in a box, at the same cutoff. Structures were converged on r²SCAN+rVV10's own forces, to 0.03 eV/Å unless a doubt says otherwise, by our optimiser, in which a learned potential only chooses the next point. Each energy is then a single point with a search for lower electronic states, magnetic ones included. The values in HSE06-D3(BJ), rev-vdW-DF2, RPBE and ωB97M-V are such single points on r²SCAN+rVV10's structures, and not those methods' own minima or saddles. RPBE has no dispersion term, so can put a state that dispersion binds, as it does a large adsorbed molecule, far too high.", "search": "Paths were searched with the potential PET-MAD (PET-MAD-S 1.6, learned from r²SCAN without spin), with D3(BJ) added. From 1 choice of reacting atoms it relaxed 98 poses with the bonds half made, tried to climb from 4 of them to saddles, and drove the bonds from 10 other starts, and found 13 paths, repeats included. 2 of the lowest paths were then tried in DFT. The record gives one that runs downhill from the gas if there is one, and otherwise the lowest, preferring those without side reactions. Each saddle has a negative curvature in DFT, and was followed down on both sides. A lower path, or another reaction altogether, may exist.", "zero_point_terms": "They are harmonic, from the vibrations of 11 atoms at and around the reacting bonds, with all the others held. Each is for r²SCAN+rVV10's own states, and needn't suit a method whose value is between others.", "warnings": "The optimiser's points go through the program's interface for dynamics, which can warn of a trajectory's energy whenever the search jumps to an unrelated structure. A real change of electronic state at a given structure shows against its single point, and is then listed as a doubt."}, "known_errors": ["This sort of step missed our check against measurements. Against 6 measured barriers to the desorption of H₂ from Si, Ge and diamond, and of HCl and HBr from Ge, with zero-point terms added and the lowest of our mechanisms for each, r²SCAN+rVV10 was off by 0.33 eV on average (15% of their mean size), and too high in 4. On the same structures the error was 0.34 eV (15%) in HSE06-D3(BJ), 0.43 eV (19%) in rev-vdW-DF2, 0.49 eV (21%) in RPBE. Of 8 differences over 0.3 eV between those cases, r²SCAN+rVV10 had the right sign in 8, and was off by 0.63 eV (39%) on average. Most of the references rest on desorption peaks with an assumed prefactor, and are uncertain by about 15%. The largest misses, on diamond, are each for one mechanism. ", "In 94 random steps of this kind, a second search with two to four times the tries found a path more than 0.1 eV lower, or one with no barrier, in 6, where barriers averaged 1.0 eV. Six slower ones hadn't ended, and neither search can find a mechanism that wasn't among its routes.", "On our structures, mostly of non-metals, VASP's single points repeated 133 of r²SCAN+rVV10's barriers to 0.008 eV on average (1% of their mean size), and 159 reaction energies to 0.012 eV (1%). A finer k-mesh moved such values by under 0.01 eV on average (under 1%), and by 0.17 eV at most.", "Energies are electronic ones, extrapolated to no smearing, with no zero-point, thermal or entropy terms and no spin–orbit coupling. They hold for this slab and coverage, and the slab's size wasn't varied for this case."], "reacting_bonds": {"site_and_mechanism": "the two groups join and leave", "bonds_to_form": ["C114–H113"], "bonds_to_break": ["Sc2–C114", "N6–H113"]}, "outcome": "One saddle was found on the path. After that the atoms had to be dragged into the product's bonding, and fell out of it when they were let go, so the path's end is no minimum.", "values": [{"quantity": "barrier", "definition": "The energy of the saddle less that of the surface before the step.", "eV": {"r²SCAN+rVV10": 0.96, "HSE06-D3(BJ)": 1.07, "rev-vdW-DF2": 0.87, "RPBE": 0.95, "ωB97M-V": 1.25}, "agreement": "The slab's 4 methods with dispersion span 0.38 eV, or 40% of r²SCAN+rVV10's value.", "zero_point_term_to_add_eV": {"r²SCAN+rVV10": -0.07}}, {"quantity": "reaction energy", "definition": "The energy of the products apart less that of the surface before the step. It's negative where the step releases energy. The surface after is the lowest of 2 relaxed forms.", "eV": {"r²SCAN+rVV10": 0.58, "HSE06-D3(BJ)": 0.77, "rev-vdW-DF2": 0.42, "RPBE": 0.14, "ωB97M-V": 0.79}, "agreement": "The slab's 4 methods with dispersion agree on the sign, and span 0.37 eV, or 64% of r²SCAN+rVV10's value. RPBE, without dispersion, has the same sign as r²SCAN+rVV10.", "zero_point_term_to_add_eV": {"r²SCAN+rVV10": 0.01}}], "rate_constants": {"about": "log₁₀ of rates in s⁻¹ over one saddle at one site, by harmonic transition-state theory. Each takes its method's energies, and r²SCAN+rVV10's quantum vibrations of the atoms that the zero-point terms cover, with those under 50 cm⁻¹ raised to that. The spread is that of the methods with dispersion. It isn't the whole error, since tunnelling, other paths, anharmonic motion and the other atoms' entropy are left out. None is given where a barrier is too low for the theory, or from a molecule that the method binds by under 3kT. They haven't been checked against measurements, and aren't rates of growth or etching.", "tables": [{"of": "From the surface before the step over the saddle.", "rates": [{"celsius": 700, "log10_per_second": {"r²SCAN+rVV10": 7.6, "HSE06-D3(BJ)": 7.1, "rev-vdW-DF2": 8.1, "RPBE": 7.7, "ωB97M-V": 6.1}, "spread_in_decades": 2.0}, {"celsius": 900, "log10_per_second": {"r²SCAN+rVV10": 8.4, "HSE06-D3(BJ)": 7.9, "rev-vdW-DF2": 8.8, "RPBE": 8.5, "ωB97M-V": 7.2}, "spread_in_decades": 1.6}, {"celsius": 1100, "log10_per_second": {"r²SCAN+rVV10": 9.0, "HSE06-D3(BJ)": 8.6, "rev-vdW-DF2": 9.3, "RPBE": 9.0, "ωB97M-V": 7.9}, "spread_in_decades": 1.4}]}]}, "notes": ["Where two minima follow each other on the path, the saddle between them wasn't located. They can differ in conformation or in bonding."], "states": {"about": "All of these are r²SCAN+rVV10's, unless a key names another method. An atom's number is its place in the cell, and a bonded neighbour is any atom within about 1.3 times the sum of the covalent radii, which at a saddle can be a mere contact. Energies count from the surface before the step, with any arriving gas far away. An imaginary wavenumber is from DFT's curvature along a direction that the optimiser's model gave, so its size is a lower limit. Stiff vibrations are the harmonic ones above 1300 cm⁻¹, of the atoms around the reacting bonds alone. A slab's gap and edges are those of the whole thin slab at its k-points, surface states and underside included, so they aren't the material's own. Those points omit Γ, so they can overstate even the slab's gap, and serve only to compare states. Where a molecule has no bound empty level, its LUMO is a state of its box. The dipole is the whole cell's, and is positive where its positive end is on top.", "in_order": [{"state": "the surface before the step", "is": "a minimum", "energy_eV": 0.0, "lengths_Å": {"C114–H113": 3.07, "Sc2–C114": 2.2, "N6–H113": 1.02}, "stiff_vibrations_per_cm": [1421, 1424, 2972, 3032, 3060, 3413], "bonded_neighbours_Å": {"Sc2": "N22 2.10, N23 2.10, N6 2.16, C114 2.20", "N6": "H113 1.02, Ga27 1.93, Ga26 1.93, Sc2 2.16", "H113": "N6 1.02", "C114": "H115 1.10, H117 1.10, H116 1.10, Sc2 2.20"}, "bader_charges_e": {"Sc2": 1.94, "N6": -1.52, "H113": 0.35, "C114": -0.55}, "gap_eV": {"r²SCAN+rVV10": 2.33, "HSE06-D3(BJ)": 3.28}, "band_edges_from_the_vacuum_eV": {"r²SCAN+rVV10": {"highest_filled": -5.7, "lowest_empty": -3.37}, "HSE06-D3(BJ)": {"highest_filled": -6.26, "lowest_empty": -2.98}}, "dipole_e_Å": 0.02}, {"state": "the path's start", "is": "a minimum", "energy_eV": -0.01, "lengths_Å": {"C114–H113": 3.22, "Sc2–C114": 2.2, "N6–H113": 1.02}}, {"state": "the saddle", "is": "a saddle", "energy_eV": 0.96, "lengths_Å": {"C114–H113": 1.46, "Sc2–C114": 2.34, "N6–H113": 1.34}, "angles_deg": {"Sc2–C114–H113": 56, "N6–H113–C114": 160}, "imaginary_wavenumber_per_cm": 1388, "stiff_vibrations_per_cm": [1336, 1415, 1449, 1787, 2959, 3024, 3110], "bonded_neighbours_Å": {"Sc2": "H113 1.93, N6 2.03, N22 2.08, N23 2.08, C114 2.34", "N6": "H113 1.34, Ga27 1.89, Ga26 1.89, Sc2 2.03", "H113": "N6 1.34, Sc2 1.93", "C114": "H116 1.09, H117 1.10, H115 1.10, Sc2 2.34"}, "bader_charges_e": {"Sc2": 1.91, "N6": -1.6, "H113": 0.34, "C114": -0.45}, "gap_eV": {"r²SCAN+rVV10": 2.62, "HSE06-D3(BJ)": 3.46}, "dipole_e_Å": 0.32}, {"state": "intermediate 1", "is": "a minimum", "energy_eV": 0.08, "lengths_Å": {"C114–H113": 1.1, "Sc2–C114": 2.58, "N6–H113": 2.96}}, {"state": "the path's end", "is": "no minimum, but the point to which the atoms were dragged", "energy_eV": 0.46, "lengths_Å": {"C114–H113": 1.09, "Sc2–C114": 3.98, "N6–H113": 4.26}}, {"state": "the surface after the step", "is": "a minimum", "bonded_neighbours_Å": {"Sc2": "N6 1.93, N23 2.07, N22 2.07", "N6": "Ga27 1.88, Ga26 1.88, Sc2 1.93"}, "bader_charges_e": {"Sc2": 1.87, "N6": -1.65}, "gap_eV": {"r²SCAN+rVV10": 2.66, "HSE06-D3(BJ)": 3.42}, "band_edges_from_the_vacuum_eV": {"r²SCAN+rVV10": {"highest_filled": -5.5, "lowest_empty": -2.84}, "HSE06-D3(BJ)": {"highest_filled": -5.88, "lowest_empty": -2.45}}, "dipole_e_Å": 0.48}, {"state": "the leaving gas", "is": "a molecule of CH₄", "lengths_Å": {"C114–H113": 1.09}, "bonded_neighbours_Å": {"H113": "C114 1.09", "C114": "H116 1.09, H113 1.09, H117 1.09, H115 1.09"}, "bader_charges_e": {"H113": -0.01, "C114": 0.02}, "homo_lumo_gap_eV": {"r²SCAN+rVV10": 9.74, "HSE06-D3(BJ)": 10.18}}]}, "structures": {"about": "Positions in Å of the reacting groups and the atoms that hold them, with the vacuum along +z. The slab is periodic in its plane, so two bonded atoms may be printed a cell apart. The minima and saddles are r²SCAN+rVV10's.", "the path's start": "Sc2 4.76 2.36 14.21; N6 4.77 4.50 13.92; N22 3.12 1.91 12.99; N23 6.41 1.91 12.99; Ga26 3.16 5.13 13.05; Ga27 6.37 5.13 13.05; H113 4.77 4.85 14.88; C114 4.76 2.00 16.38; H115 5.61 1.37 16.65; H116 4.79 2.88 17.03; H117 3.86 1.43 16.66", "the saddle": "Sc2 4.77 2.42 14.13; N6 4.77 4.43 13.88; N22 3.12 1.90 12.98; N23 6.41 1.90 12.98; Ga26 3.19 5.11 13.08; Ga27 6.34 5.11 13.08; H113 4.76 4.05 15.17; C114 4.76 3.18 16.34; H115 5.63 2.57 16.61; H116 4.79 4.06 16.99; H117 3.86 2.62 16.62", "the surface after the step": "Sc2 4.77 2.48 14.13; N6 4.77 4.39 13.88; N22 3.14 1.91 12.99; N23 6.39 1.91 12.99; Ga26 3.21 5.10 13.09; Ga27 6.32 5.10 13.09"}, "run_times": ["relaxations with the learned potential PET-MAD and D3(BJ) (117 atoms): 24 s on 8 vCPUs (Intel Xeon).", "search for the step's paths with the learned potential PET-MAD and D3(BJ) (117 atoms): 934 s on 16 vCPUs (Intel Xeon).", "r²SCAN+rVV10 relaxation in our DFT code, with the learned potential PET-MAD choosing the steps, 3 runs (112 to 117 atoms): 51 to 75 s each on 16 vCPUs (AMD EPYC).", "r²SCAN+rVV10 single point in our DFT code, with a search for lower electronic states, 8 runs (112 to 117 atoms): 110 to 157 s each on 16 vCPUs (AMD EPYC).", "r²SCAN+rVV10 search for saddles and their ends in our DFT code, with the learned potential PET-MAD choosing the steps (117 atoms): 1,226 s on 16 vCPUs (AMD EPYC).", "r²SCAN+rVV10 relaxation of a molecule in our DFT code, with the learned potential PET-MAD choosing the steps (5 atoms): 15 s on 8 vCPUs (AMD EPYC).", "r²SCAN+rVV10 single point of a molecule in our DFT code, with a search for lower electronic states (5 atoms): 15 s on 8 vCPUs (AMD EPYC).", "rev-vdW-DF2 single point of a molecule in our DFT code, with a search for lower electronic states (5 atoms): 12 s on 8 vCPUs (AMD EPYC).", "RPBE single point of a molecule in our DFT code, with a search for lower electronic states (5 atoms): 7 s on 8 vCPUs (AMD EPYC).", "HSE06-D3(BJ) single point of a molecule in our DFT code, with a search for lower electronic states (5 atoms): 13 s on 8 vCPUs (AMD EPYC).", "ωB97M-V single point of a molecule in our DFT code, with a search for lower electronic states (5 atoms): 31 s on 8 vCPUs (AMD EPYC).", "rev-vdW-DF2 single point in our DFT code, with a search for lower electronic states (117 atoms): 89 s on 16 vCPUs (AMD EPYC).", "RPBE single point in our DFT code, with a search for lower electronic states (117 atoms): 73 s on 16 vCPUs (AMD EPYC).", "HSE06-D3(BJ) single point in our DFT code, with a search for lower electronic states (117 atoms): 26 s on one H200.", "ωB97M-V single point in our DFT code, with a search for lower electronic states (117 atoms): 67 s on one H200.", "rev-vdW-DF2 single points on 2 structures in our DFT code, with a search for lower electronic states (117 atoms): 146 s on 16 vCPUs (AMD EPYC).", "RPBE single points on 2 structures in our DFT code, with a search for lower electronic states (117 atoms): 115 s on 16 vCPUs (AMD EPYC).", "HSE06-D3(BJ) single points on 2 structures in our DFT code, with a search for lower electronic states (117 atoms): 48 s on one H200.", "ωB97M-V single points on 2 structures in our DFT code, with a search for lower electronic states (117 atoms): 111 s on one H200.", "r²SCAN+rVV10 force constants by finite differences in our DFT code, 3 runs (112 to 117 atoms): 537 to 890 s each on 16 vCPUs (AMD EPYC).", "r²SCAN+rVV10 force constants by finite differences in our DFT code (5 atoms): 56 s on 8 vCPUs (AMD EPYC)."]}